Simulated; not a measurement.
{"series": "H₂O splitting across Y–O in amorphous films", "what_changes": "the film", "about": "These values are gathered from the members' own records, and the series may have further members that aren't given here. A pair of members is compared in the methods that have both. The methods disagree on it if two put it in opposite orders, each by more than any stated margin, and it's otherwise too close to tell if one is within that margin. Signs are counted likewise. A percentage is null where the mean size is within the margin. Agreement between methods doesn't show that they're right.", "quantities": [{"quantity": "the lowest energy of reaction, in eV", "methods_and_checks": ["Plane-wave PAW DFT in VASP 6.6.1, at Γ, in periodic amorphous cells with no surface, which a learned potential quenched or annealed and DFT relaxed. The learned potential PET-MAD searched the bonds, and r²SCAN+rVV10 repeated a few. The other methods are single points at its structures. A molecule H–Y splits across a bond M–X, to give M–Y and X–H. It reacts, with no second one to help it, and energies have no zero-point term. A top is a path's highest saddle, and its barrier counts from the lowest minimum found before it, inside the film. A lowest value is among the few bonds that DFT repeated, and a typical one is a mean over about three near the potential's median. Energies over the free gas include the strain of making room in a cell of fixed volume, which a surface would spare, and which can outweigh the bonds' own energies in a dense film or for a large molecule. At a metal, Y usually ends among several cations, of which M is only one and needn't be the nearest, so a film's different bonds can give much the same products. In a silicate X may have no second Si, so that the reaction there cuts no bridge between two Si. These reactions missed our thin check against measurements: the lowest energies of reaction were about 1.1 eV (530%) too low, the measured ones lay between our lowest and typical ones, and one of three orders was wrong. In small molecules all four functionals put such tops about 0.2 eV (15%) under CCSD(T)'s, so their agreement doesn't bound the error. A typical value is also unsure by about 0.2 eV (11 to 27%), from the choice of bonds. In films with a metal, a harder search moved values by up to 0.4 eV (about half their size), and a large molecule's typical ones by far more."], "members": [{"member": "amorphous Y₂O₃", "note": "M and X stay bonded.", "r²SCAN+rVV10": -1.6, "r²SCAN": -1.33, "rev-vdW-DF2": -1.32, "PBE0-D3(BJ)": -1.47}, {"member": "amorphous Y₂Si₂O₇", "note": "M and X stay bonded.", "r²SCAN+rVV10": -1.73, "r²SCAN": -1.49, "rev-vdW-DF2": -1.46, "PBE0-D3(BJ)": -1.72}], "agreement": {"margin": 0.1, "all methods": {"on_each_member's_sign": {"agree": 2, "disagree": 0}, "on_each_pair's_order": {"agree": 1, "disagree": 0}}, "r²SCAN against r²SCAN+rVV10": {"on_each_member's_sign": {"agree": 2, "disagree": 0}, "on_each_pair's_order": {"agree": 1, "disagree": 0}, "mean_difference": 0.255, "mean_absolute_difference_as_percent_of_the_mean_size": 15.3, "mean_absolute_difference_in_changes_between_members_as_percent_of_their_mean_size": 23.1}, "rev-vdW-DF2 against r²SCAN+rVV10": {"on_each_member's_sign": {"agree": 2, "disagree": 0}, "on_each_pair's_order": {"agree": 1, "disagree": 0}, "mean_difference": 0.275, "mean_absolute_difference_as_percent_of_the_mean_size": 16.5, "mean_absolute_difference_in_changes_between_members_as_percent_of_their_mean_size": 7.7}, "PBE0-D3(BJ) against r²SCAN+rVV10": {"on_each_member's_sign": {"agree": 2, "disagree": 0}, "on_each_pair's_order": {"agree": 1, "disagree": 0}, "mean_difference": 0.07, "mean_absolute_difference_as_percent_of_the_mean_size": 4.2, "mean_absolute_difference_in_changes_between_members_as_percent_of_their_mean_size": 92.3}}}, {"quantity": "a typical energy of reaction, in eV", "methods_and_checks": ["Plane-wave PAW DFT in VASP 6.6.1, at Γ, in periodic amorphous cells with no surface, which a learned potential quenched or annealed and DFT relaxed. The learned potential PET-MAD searched the bonds, and r²SCAN+rVV10 repeated a few. The other methods are single points at its structures. A molecule H–Y splits across a bond M–X, to give M–Y and X–H. It reacts, with no second one to help it, and energies have no zero-point term. A top is a path's highest saddle, and its barrier counts from the lowest minimum found before it, inside the film. A lowest value is among the few bonds that DFT repeated, and a typical one is a mean over about three near the potential's median. Energies over the free gas include the strain of making room in a cell of fixed volume, which a surface would spare, and which can outweigh the bonds' own energies in a dense film or for a large molecule. At a metal, Y usually ends among several cations, of which M is only one and needn't be the nearest, so a film's different bonds can give much the same products. In a silicate X may have no second Si, so that the reaction there cuts no bridge between two Si. These reactions missed our thin check against measurements: the lowest energies of reaction were about 1.1 eV (530%) too low, the measured ones lay between our lowest and typical ones, and one of three orders was wrong. In small molecules all four functionals put such tops about 0.2 eV (15%) under CCSD(T)'s, so their agreement doesn't bound the error. A typical value is also unsure by about 0.2 eV (11 to 27%), from the choice of bonds. In films with a metal, a harder search moved values by up to 0.4 eV (about half their size), and a large molecule's typical ones by far more."], "members": [{"member": "amorphous Y₂O₃", "note": "It's over 3 bonds. The potential found a path of this reaction's own at only 5 of 24 random bonds. M and X stay bonded at 3 of them.", "r²SCAN+rVV10": -0.85, "r²SCAN": -0.59, "rev-vdW-DF2": -0.59, "PBE0-D3(BJ)": -0.8}, {"member": "amorphous Y₂Si₂O₇", "note": "It's over 3 bonds. The potential found a path of this reaction's own at only 15 of 24 random bonds. M and X stay bonded at 3 of them.", "r²SCAN+rVV10": 0.03, "r²SCAN": 0.3, "rev-vdW-DF2": 0.24, "PBE0-D3(BJ)": 0.17}], "agreement": {"margin": 0.1, "all methods": {"on_each_member's_sign": {"agree": 1, "disagree": 0, "too_close_to_tell": 1}, "on_each_pair's_order": {"agree": 1, "disagree": 0}}, "r²SCAN against r²SCAN+rVV10": {"on_each_member's_sign": {"agree": 1, "disagree": 0, "too_close_to_tell": 1}, "on_each_pair's_order": {"agree": 1, "disagree": 0}, "mean_difference": 0.265, "mean_absolute_difference_as_percent_of_the_mean_size": 60.2, "mean_absolute_difference_in_changes_between_members_as_percent_of_their_mean_size": 1.1}, "rev-vdW-DF2 against r²SCAN+rVV10": {"on_each_member's_sign": {"agree": 1, "disagree": 0, "too_close_to_tell": 1}, "on_each_pair's_order": {"agree": 1, "disagree": 0}, "mean_difference": 0.235, "mean_absolute_difference_as_percent_of_the_mean_size": 53.4, "mean_absolute_difference_in_changes_between_members_as_percent_of_their_mean_size": 5.7}, "PBE0-D3(BJ) against r²SCAN+rVV10": {"on_each_member's_sign": {"agree": 1, "disagree": 0, "too_close_to_tell": 1}, "on_each_pair's_order": {"agree": 1, "disagree": 0}, "mean_difference": 0.095, "mean_absolute_difference_as_percent_of_the_mean_size": 21.6, "mean_absolute_difference_in_changes_between_members_as_percent_of_their_mean_size": 10.2}}}]}